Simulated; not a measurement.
{"formula": "Y6C3TeS2", "space_group": "C2/m", "property": "optical response and colour of a metal", "method": {"name": "r²SCAN", "program": "dft", "known_error": "In our tests on 21 metals, its reflectance near 633 nm missed the measured one by 4 percentage points in the median, but by 19 to 28 in copper, TiN and AuAl₂, and in an earlier test by 38 in VN."}, "notes": ["The spectrum is that of independent particles, without local fields or spin–orbit coupling. The free electrons' damping isn't calculated, but taken as 0.1 eV. The transitions between bands are smeared by 0.1 eV, and their lifetimes, which would smooth peaks and dips, are left out.", "A reflectance is a flat surface's at normal incidence, and the colour is that of its mirror reflection in daylight. They and ε are means over polarisations. The film is free-standing and has that mean ε, and the sunlight is AM1.5G. The sphere is far smaller than the wavelength, and a value for a range is a mean over photon energy. The dip is the lowest clear local minimum from 390 to 750 nm, and its place is only rough."], "caution": "The crystal's structure or ground state is in some doubt; see the notes after the results.", "structure": {"cell": {"a": 17.083, "b": 3.771, "c": 7.879, "beta": 106.78}, "sites": [["Y", "4i", 0.1602, 0, 0.1038], ["Y", "4i", 0.1811, 0, 0.564], ["Y", "4i", 0.4886, 0, 0.7859], ["C", "2a", 0, 0, 0], ["C", "4i", 0.3313, 0, 0.671], ["Te", "2c", 0, 0, 0.5], ["S", "4i", 0.3326, 0, 0.1657]], "relaxed_in": "r²SCAN", "starting_structure": "a calculated one from the Alexandria database"}, "values": {"unscreened_plasma_energy_of_free_electrons_eV": null, "polarisation_of_plasmon_and_onset": "none, as they are those of the mean ε", "lowest_plasmon_eV": null, "interband_onset_eV": null, "reflectance_percent": {"450 nm": 30, "550 nm": 33, "633 nm": 33, "650 nm": 34}, "permittivity_at_633_nm": {"ε1": 9.0, "ε2": 7.8}, "dip_in_reflectance": {"wavelength_nm": 400, "reflectance_percent": 23}, "interband_ε2": {"0.5 eV": 2.5, "0.75 eV": 6.0, "1 eV": 6.6, "1.25 eV": 6.5, "1.5 eV": 6.5, "2 eV": 7.8, "3 eV": 4.9, "5 eV": 8.2}, "colour_CIELAB": {"L*": 64, "a*": -2, "b*": 4, "C*": 5}, "sunlight_absorbed_by_an_opaque_piece_percent": 67, "daylight_through_a_10_nm_film_percent": 45, "width_of_hyperbolic_range_eV": 0.0, "absorption_of_a_small_sphere_in_water_um2_per_um3": {"400 to 700 nm": 12, "700 to 1350 nm": 3.8}, "mean_interband_ε2_from_800_to_2500_nm": 6.0}, "ground_state": {"method": "r²SCAN", "program": "dft", "energy_above_hull_meV_per_atom": 42, "magnetic_order": "none"}, "notes_on_the_results": {"notes": ["In this method it is a semimetal, whose few free carriers depend on how the Fermi level is smeared. Their plasma energy comes out about 0.4 eV (0.5 along b, 0.4 nearly perpendicular to the ab plane and 0.3 at 4° from a), which is too rough to count as a value, and the plasmon gets none either.", "Up to 8 eV, the mean ε₂ of the transitions between bands has local peaks of 8.2 at 2.5 eV and 9.4 at 5.8 eV. It is already over 1 at 0.3 eV, the lowest energy that is looked at, so no onset is given.", "Between 0.5 and 5 eV, a small sphere of it in water absorbs with its most prominent peak at 2.80 eV, where its cross-section for each volume is 19 μm² per μm³ and ε is 3.4 + 5.4i for the polarisation that absorbs most. By 5 eV that cross-section has risen further, to 34. The sphere's plasmon needs ε₁ near −3.5 and a small ε₂.", "From 6.95 eV to 7.25 eV, ε₁ is negative for one polarisation and positive for another. But to count as hyperbolic it has to be larger in size than ε₂ in both, and no such range is 0.05 eV wide. Within that stretch it comes nearest at 7.17 eV, where ε is −0.46 + 7.9i at 44° from a and 0.54 + 8.6i at 27° from c.", "The remaining notes are on the crystal's structure and ground state.", "The ground state's bands, in r²SCAN, touch or overlap only slightly, and that functional can close a real gap."]}, "run_times": {"this_property": ["r²SCAN single point with independent-particle optics (12 atoms, 288 k-points, 144-point k-mesh for the optics, 153 bands, k·p interpolation between the k-points): 38 s on 16 vCPUs (AMD EPYC)."]}}